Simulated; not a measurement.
{"formula": "Y3Ir2Ge3", "space_group": "Cmcm", "property": "core-level shift in X-ray photoemission", "of": {"line": "Ir 4f", "reference": "iridium, in space group 225"}, "method": {"name": "r²SCAN without spin–orbit coupling, with a core electron lifted to the Fermi level on one atom in a supercell of 64 atoms, and the valence electrons relaxed (ΔSCF). Our own script subtracts the reference crystal's result", "program": "VASP 6.6.1", "known_error": "In our tests on 43 lines of metals it missed the measured shifts by 0.3 eV on average, and Pd's and Pt's in intermetallics were about 0.6 too high."}, "notes": ["A positive shift is a higher binding energy than the reference's. The initial-state part is from the level's depth in the ground state, and the screening part is positive where the hole is screened less well than in the reference. Satellites, vibrations and surfaces are left out.", "The level's depth is from the crystal's own cell, and the screening part from two runs of the supercell with the same settings, with the hole and without. There the hole's atom is a species of its own, and the others may have softer PAW files.", "The reference was calculated at its measured structure."], "structure": {"cell": {"a": 4.296, "b": 10.48, "c": 14.302}, "sites": [["Y", "4c", 0, 0.1409, 0.25], ["Y", "8f", 0, 0.415, 0.1099], ["Ir", "8f", 0, 0.2998, 0.6019], ["Ge", "4c", 0, 0.8411, 0.25], ["Ge", "8f", 0, 0.1254, 0.0355]], "relaxed_in": "r²SCAN", "starting_structure": "a calculated one from the Materials Cloud three-dimensional crystals database, as copied in the data set Massive Atomic Diversity"}, "values": {"binding_energy_from_the_fermi_level_eV": 59.79, "binding_energy_shift_eV": -1.01, "initial_state_part_eV": -1.26, "screening_part_eV": 0.25, "counted_from": "the Fermi level", "reference_counted_from": "the Fermi level"}, "ground_state": {"method": "r²SCAN", "program": "our DFT code", "energy_above_hull_meV_per_atom": 0, "magnetic_order": "none"}, "run_times": {"this_property": ["VASP, r²SCAN ground state with its core levels, 2 runs: 13 s (1 atom, 24×24×24 k-mesh) and 7.4 min (16 atoms, 288 k-points) on 16 vCPUs (AMD EPYC).", "VASP, r²SCAN ΔSCF core-level binding energy from a ground state and a core-hole run, 2 runs: 4.0 min (27 atoms, 4×4×4 k-mesh) and 30 min (64 atoms, 24 k-points) on 16 vCPUs.", "Together these used 11 vCPU-hours.", "Its runs, timed or not, include those on its reference."]}}